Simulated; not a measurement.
{"formula": "CuScOSe", "space_group": "P222_1", "property": "refractive index and optical absorption", "method": {"name": "r²SCAN by independent particles, moved to HSE06's gap, without excitons, local fields, phonons or spin–orbit coupling", "program": "dft", "known_error": "In our tests on 54 crystals with direct gaps over 1.2 eV, it missed the refractive index measured below the gap by 3% on average, while Abbe numbers were about a quarter too high, and absorption near the edge was often only half the measured."}, "notes": ["The onsets share the error of HSE06's gap. In our tests on 80 compounds of Cu or Ag, HSE06 missed the measured gap by 0.35 eV on average, and was usually too narrow.", "Coordinates of k are in the reciprocal axes of the conventional cell.", "The remaining notes are on the crystal's structure and ground state.", "r²SCAN puts Cu's and Ag's filled d levels too high, so such a compound's gap is typically 0.6 to 1.1 eV too narrow, and can close."], "caution": "Some of these results are doubtful; see the notes after them.", "values": {"refractive_index_at_long_wavelengths": 2.42, "electronic_permittivity": 5.88, "refractive_index_at_589_nm": 2.69, "refractive_index_at_589_nm_by_polarisation": {"along a": 2.71, "along b": 2.69, "along c": 2.68}, "birefringence_at_long_wavelengths": 0.083, "birefringence_at_589_nm": 0.031, "abbe_number": null, "onset_of_direct_absorption_at_1_per_μm_eV": 2.19, "onset_above_band_gap_eV": 0.1, "onset_of_direct_absorption_at_10_per_μm_eV": 3.18, "direct_absorption_at_589_nm_per_μm": 0.34, "efficiency_of_an_ideal_solar_cell_0.5_μm_thick_by_direct_absorption_percent": 17.9}, "structure": {"cell": {"a": 5.394, "b": 10.32, "c": 5.39}, "sites": [["Cu", "2a", 0.2447, 0, 0], ["Cu", "2c", 0, 0.1961, 0.25], ["Sc", "2c", 0, 0.5891, 0.25], ["Sc", "2d", 0.5, 0.41, 0.25], ["O", "2b", 0.2497, 0.5, 0], ["O", "2b", 0.7488, 0.5, 0], ["Se", "4e", 0.2878, 0.2159, 0.9571]], "relaxed_in": "r²SCAN", "starting_structure": "a calculated one from the Open Quantum Materials Database"}, "ground_state": {"method": "r²SCAN", "program": "dft", "energy_above_hull_meV_per_atom": 147, "magnetic_order": "none"}, "notes_on_the_results": {"notes": ["Every transition is moved up by 0.76 eV, which makes the least direct gap 2.08 eV, as in HSE06. That is also its band gap.", "The transition across r²SCAN's least direct gap, at a point near k = (0.5, 0, 0.47), is weak: its Kane energy 2|p|²/m is 0.08 eV, as a mean over polarisations (0.18 along a, 0.00 along b and 0.06 along c). Several states lie at each end, and the Kane energy is summed over those at one end. The first transition at that point whose mean Kane energy is 1 eV or more lies 1.12 eV higher.", "Some polarisation reaches 1 per μm at 2.13 eV, and at 2.56 eV all of them do, a spread of 0.43 eV. By axis, it is first reached at 2.13 eV along a, 2.56 eV along b and 2.16 eV along c.", "Up to 9 eV, the mean ε₂, smoothed by 0.1 eV, has peaks of 6.9 at 3.8 eV, 5.8 at 4.7 eV, 6.0 at 6.4 eV and 6.5 at 7.2 eV.", "Light of 589 nm lies above the direct gap, so the index there is the real part of a complex one, which we haven't tested and which can change fast with the wavelength. The mean index rises by 0.1863 from 656 to 486 nm, for an Abbe number of 9.1, which doesn't count, since the crystal absorbs at or near those wavelengths.", "Sunlight (AM1.5G) offers 12.8 mA/cm² above the band gap of 2.08 eV, of which a film 500 nm thick on a mirror, with no reflection at its front, absorbs 10.9. With only the radiative loss of a perfect absorber with that gap, a film's efficiency would be 17.9%.", "The remaining notes are on the crystal's structure and ground state.", "The crystal's relaxation began in space group P2_1 with 16 atoms in the primitive cell, and ended within 0.03 Å of the higher symmetry of space group P222_1."]}, "run_times": {"this_property": ["HSE06 single point with band energies (16 atoms, 60 k-points, bands at 3 k-points): 82 s on 16 vCPUs (Intel Xeon).", "r²SCAN single point with independent-particle optics (16 atoms, 64 k-points, 183 bands, k·p interpolation between the k-points): 3.5 min on 4 vCPUs (Intel Xeon).", "r²SCAN single point with independent-particle optics (16 atoms, 64 k-points, 1 k-point for the optics, 43 empty bands): 97 s on 4 vCPUs (Intel Xeon).", "Together these used 42 vCPU-minutes."]}}